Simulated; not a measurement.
{"formula": "RbMgMoCl6", "space_group": "P312", "property": "magnetic ground state among collinear orders", "method": {"name": "r²SCAN+U+rVV10 (U = 2.7 eV on Mo)", "program": "dft", "known_error": "On oxides and halides with a U in our tests, it told rightly whether a magnet has a net moment or is an antiferromagnet in 158 of 184, missed measured ordered moments by 0.3 μB on average, and gave an order to 10 of 11 that really have none. Its competing phases and elements may have used any of our builds. Put on one zero, their energies agreed within 0.13 meV per atom in nine of ten, but about one magnetic run in fifty ended in another state."}, "notes": ["The moments are spins alone, and a site's is that within a sphere whose radius is about 0.4 of its atom's shortest bond. That holds only a third to three quarters of a 4d or 5d ion's spin."], "caution": "Some of these results are doubtful; see the notes after them.", "structure": {"cell": {"a": 6.407, "c": 7.309}, "sites": [["Rb", "1a", 0, 0, 0], ["Mg", "1d", "1/3", "2/3", 0.5], ["Mo", "1f", "2/3", "1/3", 0.5], ["Cl", "6l", 0.3644, 0.0028, 0.6929]], "relaxed_in": "r²SCAN+U+rVV10 (U = 2.7 eV on Mo)", "starting_structure": "a calculated one from the Alexandria database"}, "values": {"magnetic_order": "ferromagnetic", "kind_of_order_is_decided_in_this_method": false, "net_moment_μB_per_formula_unit": 3.0, "magnetisation_T": 0.13, "site_moments_μB": {"Mo": 2.16}, "list_of_orders": [{"order": "spins opposed in 2/3 of the Mo–Mo pairs at 6.41 Å and all at 7.31 Å", "energy_meV_per_magnetic_atom": -0.3}, {"order": "spins opposed in 2/3 of the Mo–Mo pairs at 6.41 Å and none at 7.31 Å", "energy_meV_per_magnetic_atom": -0.3}, {"order": "spins opposed in none of the Mo–Mo pairs at 6.41 Å and all at 7.31 Å", "energy_meV_per_magnetic_atom": -0.1}, {"order": "parallel spins", "energy_meV_per_magnetic_atom": 0}]}, "ground_state": {"method": "r²SCAN+U+rVV10", "program": "dft", "energy_above_hull_meV_per_atom": 14}, "notes_on_the_results": {"notes": ["By their coarse meshes of k-points, the list's energies can be several meV off.", "The lowest orders that were compared lie within 1 meV per magnetic atom of each other, so in this method the crystal would order only below about 10 K, if at all, unless other pairs of spins couple more strongly.", "The magnetic order is undecided, since the lowest states are too close to rank with confidence. One of them has opposed spins and no net moment, and the values are for another.", "No state is clearly lower than this one, of those found from five collinear starts. The list's distances and energies, per Mo, are from rougher runs with fewer k-points, on the structure relaxed from parallel spins. With the full k-points, and relaxed only where that promised a gain, the best other state lies 0.3 meV per Mo lower. That is so slight that parallel spins are shown by convention. The gap depends on the order: in r²SCAN+U+rVV10 and on the same k-points, another state, with opposed spins and no net moment, has a gap that is 0.09 eV wider. The list leaves out the state without moments, which lies at +3011.", "The gap in r²SCAN+U+rVV10 may be too narrow, but a U on Mo or W can also open a gap in a crystal that is really a metal."]}}